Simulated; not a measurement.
{"material": "amorphous Hf₅₃Y₄₇ oxynitride with 22% N", "nominal_atomic_percent": {"Hf": 20.46, "N": 13.51, "O": 47.89, "Y": 18.15}, "how_its_cells_were_made": "The learned potential PET-MAD-S 1.6 cooled 6 melts of about 101 atoms (starting temperature 4400 to 4500 K) at 98 to 300 K/ps, with its pressure corrected to DFT's, to 45% of their starting temperature, and then to 300 K in a few ps. VASP, in r²SCAN+rVV10 without spin, then relaxed each glass's atoms and volume at 0 K. Springs kept the hot anions from pairing. So fast a quench leaves more disorder than a real glass has, and the composition may really crystallise or unmix.", "cells": 6, "density": {"method": "The volume that VASP's r²SCAN+rVV10 gave after the learned potential's quench.", "known_error": "It was 4% from the measured density (root mean square) in 45 oxide glasses and dense films.", "g_per_cm3": 7.55}, "thermal_conductivity": {"method": "Calculated by the harmonic theory of Allen and Feldman, in r²SCAN+rVV10 without spin, by our plane-wave PAW DFT code. That relaxed each cell's atoms again at its volume, to 0.003 eV/Å, and found its force constants by perturbation theory, at 500 eV and Γ. They were interpolated to 4×4×4 wavevectors, with the long-ranged forces of the Born charges. A mode's diffusivity sums its couplings to the others by the heat flux, and we gave that sum's delta function a Gaussian's standard deviation of 1 to 1.1 meV, which is four spacings of the lower half of the modes. The modes have Bose–Einstein statistics, and the structure is frozen at every temperature. Anharmonicity, the long free paths of sound waves, any electrons' heat and a film's interfaces are left out.", "known_error": "It usually reads low, and it failed its check on films. For about 55 bulk oxide glasses at room temperature, it gave a median 0.8 of the measured value, and 0.65 to 1.1 for eight in ten. About a quarter of those were measured as diffusivities, which we multiplied by our own heat capacities. For 19 oxide and nitride films the median was 0.8 too, but that range was 0.5 to 1.6, and it predicted the changes between one laboratory's films no better than assuming none. In–Zn and In–Ga–Zn oxides read 0.45 to 0.75, and no oxide of Hf or Zr could be checked. Other temperatures are nearly unchecked, and the cold values can be much lower still, as Si₃N₄'s was at 100 K.", "numerical_tests": "In tests on three to fourteen oxide cells each, other k-points, a higher cutoff or HSE06 moved the value at 300 K by under 2%. Twice the atoms moved Al₂O₃'s by 2%, and SiO₂'s by −1 ± 8%. VASP's force constants, with our own sum, agreed within 3% in two cells.", "cautions": ["Some of these results are doubtful; see the notes after them."], "at_300_k_w_per_m_k": 0.817, "its_standard_error_over_the_cells": 0.01, "by_cell_at_300_k_w_per_m_k": {"1": 0.855, "2": 0.779, "3": 0.807, "4": 0.802, "5": 0.827, "6": 0.833}, "thermal_diffusivity_at_300_k_mm2_per_s": 0.345, "by_temperature_w_per_m_k": {"100 K": 0.427, "150 K": 0.578, "200 K": 0.687, "250 K": 0.764, "300 K": 0.817, "400 K": 0.882, "500 K": 0.918, "600 K": 0.939}, "notes_on_the_results": {"cautions": ["In cell 4, the Bragg reflections are near or over our limit for a glass, so there may be some crystalline order.", "In cells 1 and 6, some interpolated modes away from Γ are imaginary, and are left out."]}}, "minimum_thermal_conductivity": {"method": "Cahill and Pohl's formula, for comparison, with the speeds of sound from Voigt's averages of VASP's r²SCAN+rVV10 elastic constants. For those a learned potential proposed how the ions follow a strain.", "known_error": "For about 75 oxides and nitrides, the value at 300 K was a median 1.0 times the measured one, and 0.7 to 1.6 for eight in ten. Such cells' Young's moduli average about a fifth under the measured ones, so the speeds are probably a tenth low.", "longitudinal_and_transverse_speeds_km_per_s": [4.97, 2.55], "at_300_k_w_per_m_k": 0.88, "at_high_temperature_w_per_m_k": 0.98}, "thermodynamics": {"method": "Our harmonic sums over the same r²SCAN+rVV10 modes of our DFT code, at constant volume.", "known_error": "They weren't checked against measurements. They leave out anharmonicity, expansion, the glass transition and the configurational entropy.", "heat_capacity_j_per_g_k": {"100 K": 0.137, "150 K": 0.202, "200 K": 0.251, "250 K": 0.287, "300 K": 0.313, "400 K": 0.345, "500 K": 0.363, "600 K": 0.374}, "vibrational_entropy_at_300_k_j_per_k_and_mole_of_atoms": 21.3, "zero_point_energy_mev_per_atom": 63.2}, "vibrations": {"method": "Our sums over the same harmonic r²SCAN+rVV10 modes and Allen–Feldman diffusivities of our DFT code, with the cells pooled. A participation ratio is 1 where all atoms share a mode's energy equally.", "known_error": "They weren't checked against measurements. In four cells of various glasses, VASP's wavenumbers agreed within about 5 cm⁻¹ (root mean square). So small a cell describes the lowest band poorly, and overstates a localised mode's participation ratio.", "columns": ["per cent of the modes", "their mean diffusivity in mm²/s", "per cent of the conductivity at 300 K", "their mean participation ratio at Γ", "per cent of the infrared intensity at Γ, by the Born charges of every cell"], "by_wavenumber_per_cm": {"0 to 50": [1.8, 0.935, 6.3, 0.17, 0.2], "50 to 100": [8.4, 0.499, 15.3, 0.26, 1.1], "100 to 150": [11.5, 0.411, 17.0, 0.28, 2.2], "150 to 200": [9.8, 0.375, 12.9, 0.32, 3.7], "200 to 250": [8.9, 0.296, 8.8, 0.34, 6.6], "250 to 300": [7.0, 0.241, 5.4, 0.33, 11.7], "300 to 350": [6.9, 0.268, 5.6, 0.31, 18.5], "350 to 400": [7.5, 0.303, 6.5, 0.31, 16.5], "400 to 450": [7.7, 0.29, 5.9, 0.31, 12.2], "450 to 500": [7.2, 0.288, 5.1, 0.3, 7.6], "500 to 550": [6.3, 0.29, 4.1, 0.28, 7.3], "550 to 600": [5.1, 0.276, 2.9, 0.27, 4.3], "600 to 650": [3.9, 0.276, 2.0, 0.24, 3.2], "650 to 700": [3.0, 0.264, 1.3, 0.2, 1.9], "700 to 750": [2.6, 0.175, 0.7, 0.14, 1.2], "750 to 800": [1.7, 0.079, 0.2, 0.07, 1.2], "800 to 850": [0.5, 0.035, 0.0, 0.03, 0.4], "850 to 900": [0.1, 0.007, 0.0, 0.02, 0.1]}}, "dielectric_response": {"method": "Perturbation theory in r²SCAN+rVV10 by our DFT code, on a shifted 2×2×2 mesh, with the ions' part from the harmonic modes at Γ. One soft mode can dominate that part in a cell, so these are medians over every cell.", "known_error": "These weren't themselves checked against measurements. In 356 oxide cells both constants were a median 2% above those of a method in VASP, whose static constant erred by about 25% against measured oxides. That one was 1.6 to 1.8 times too high for five of nine films with much La or Zr, and only 0.4 to 0.6 of the four highest measured constants, those of Nb₂O₅, SrTa₂O₆, LaLuO₃ and a bismuth borate.", "electronic_dielectric_constant": 4.76, "static_dielectric_constant": 21.5, "mean_born_charges_e": {"Hf": 4.65, "N": -3.1, "O": -2.56, "Y": 3.83}}, "notes_on_the_results": {"remarks": ["1 of the 6 melts showed Bragg peaks at first, and ended amorphous only when cooled again, faster."]}, "run_times": ["r²SCAN+rVV10 relaxation, perturbation theory with a field and Allen–Feldman sums in our DFT code, 6 runs (101 atoms): 786 to 989 s each on 16 vCPUs (AMD EPYC)."]}